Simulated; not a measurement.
{"formula": "Sr3Mg2Bi4", "space_group": "C2/m", "property": "Bader charges", "method": {"name": "r²SCAN+rVV10, with Bader's analysis of the density", "program": "our DFT code", "known_error": "In our tests on over 100 crystals, our DFT code's and VASP's mean charges of an element differed by 0.01 e in the median, and by about 0.3 e at most, in perchlorates, where our DFT code's match a calculation with all the electrons."}, "notes": ["Sites are numbered by element in the order of the structure's list, and are given only where an element's atoms differ by 0.05 e or more.", "A Bader charge is not an oxidation state: in a salt it's usually smaller, and in an alloy it also counts how the atoms share the space.", "Our own script averages the atoms' charges, and gives any maximum of the density on a bond between two like atoms of a non-metal or metalloid to those atoms.", "Electrons between the atoms, as in an electride, count as an atom's unless the density has a maximum there.", "The values leave out spin–orbit coupling."], "structure": {"cell": {"a": 17.382, "b": 4.798, "c": 7.758, "beta": 112.01}, "sites": [["Sr", "2a", 0, 0, 0], ["Sr", "4i", 0.1379, 0, 0.5753], ["Mg", "4i", 0.3242, 0, 0.0195], ["Bi", "4i", 0.2097, 0, 0.2175], ["Bi", "4i", 0.4987, 0, 0.3028]], "relaxed_in": "r²SCAN+rVV10", "starting_structure": "a calculated one from the Alexandria database"}, "values": {"mean_charges_e": {"Sr": 1.39, "Mg": 1.47, "Bi": -1.78}, "charges_of_unlike_sites_e": {"Sr1": 1.35, "Sr2": 1.41, "Bi1": -2.12, "Bi2": -1.44}, "mean_basin_volumes_Å3": {"Sr": 21.6, "Mg": 8.5, "Bi": 54.5}}, "ground_state": {"method": "r²SCAN+rVV10", "program": "our DFT code", "energy_above_hull_meV_per_atom": 25, "magnetic_order": "none"}, "run_times": {"this_property": ["Our DFT code, r²SCAN+rVV10 single point with Bader charges (9 atoms, 360 k-points): 19 s on 16 vCPUs (AMD EPYC)."]}}